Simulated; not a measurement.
{"material": "Zr(0001) on Li₂SiO₃(100) (lithium metasilicate structure)", "family": "metal films on ceramics with which they would react", "design": {"metal": "Zr(0001)", "substrate": "Li2SiO3(100)"}, "interface": "Zr(0001) on Li₂SiO₃(100) (lithium metasilicate structure)", "metal_structure": "hcp", "model": "A clean film on a clean face, at 0 K. It is strained to a common cell with at least six of its atoms to a layer, and never to a smaller one or a multiple of that, even where the two lattices match, so it usually meets the face at many different sites. The work of adhesion is the work to part them, or twice the metal's surface energy if that is less. The contact angle follows from it by the Young–Dupré equation.", "method": "r²SCAN+rVV10 with PAW at 450 eV, in the DFT code. The learned potential PET-MAD searched for the face's reconstruction and the film's placing, and DFT relaxed the lowest that it found, with the ceramic's lower half held and the film's outer layers rigid. There is no dipole correction. Each material's crystal and surface energy, and an insulator's band edges, were calculated once beforehand, and aren't among this design's timed runs.", "check_against_measurements": {"summary": "This method failed its check. On 45 pairs that would react, changes in the work of adhesion were 1.3 J/m² from those of liquid drops, mostly read at second hand, where 0.45 was allowed and predicting none gives 0.94. Under half of the large changes had the right sign. The drops' works were divided by 0.78, for temperature. A real drop lies on the products of its reaction, while this film lies on the unreacted crystal. The angle was not scored, and the height and any barrier are unchecked.", "properties": {}}, "known_limit": "The work to part is the strained film's, while the metal's surface energy is the unstrained one. The contact angle, the cap on the work of adhesion and any interface energy therefore mix the two, and may be biased where the strain changes the film's area by over 5%, as it does in this cell. The size of that bias wasn't calculated.", "work_of_adhesion_J_per_m2": 1.09, "work_to_part_J_per_m2": 1.09, "work_to_part_before_sides_relax_J_per_m2": 1.64, "work_to_part_by_PET_MAD_J_per_m2": 1.05, "given_back_as_sides_relax_J_per_m2": {"film": 0.41, "ceramic": 0.14}, "contact_angle_degrees": 116, "metal_surface_energy_J_per_m2": 1.95, "ceramic_surface_energy_mean_of_both_faces_J_per_m2": 0.81, "first_layer_above_highest_ceramic_atom_angstrom": 2.19, "first_layer_to_nearest_ceramic_atom": {"Zr–Li": {"least_angstrom": 2.8, "mean_angstrom": 2.92, "film_atoms": 6, "film_atoms_near_the_least": 6, "near_means_within_angstrom": 0.35}, "Zr–O": {"least_angstrom": 2.29, "mean_angstrom": 2.88, "film_atoms": 6, "film_atoms_near_the_least": 4, "near_means_within_angstrom": 0.35}, "Zr–Si": {"least_angstrom": 3.68, "mean_angstrom": 4.12, "film_atoms": 6, "film_atoms_near_the_least": 4, "near_means_within_angstrom": 0.35}}, "in_the_top_angstrom_of_a_cell_of_the_bare_face": "2 Li and 2 O", "area_angstrom2": 49.7, "film_principal_strains": [-0.0412, -0.0466], "angle_as_laid_between_film_shortest_in_plane_bond_and_face_shortest_repeat_degrees": 0.0, "k_mesh": [5, 3, 1], "electron_barrier_with_HSE06_edges_eV": 1.74, "ceramic_HSE06_gap_on_its_mesh_eV": 7.23, "barrier_range_over_the_middle_atoms_eV": 0.29, "barrier_definition": "The bulk's HSE06 conduction edge, lined up on the electrostatic potential at the slab's middle atoms, less the slab's r²SCAN+rVV10 Fermi level. The range is the span of those atoms' line-ups. That span is between single sites of a thin, relaxed slab, and isn't the mean's error. In 173 test designs the innermost atoms alone moved the mean by at most about 0.25 eV.", "bulk_HSE06_and_r2SCAN_edges_seconds_on_16_CPUs": 12, "crystals": ["Li₂SiO₃ is indexed in Cmc21, with a = 9.319 Å, b = 5.339 Å, c = 4.650 Å, as DFT relaxed it. It started from the Crystallography Open Database's entry 1572506, which PET-MAD relaxed first."], "structure_relaxed_by_PET_MAD": {"cell_angstrom": [[-5.339, 0.0, 0.0], [0.0, -9.301, 0.0], [0.0, 0.0, 29.314]], "elements": ["Li", "Li", "Li", "Li", "O", "O", "O", "O", "Si", "Si", "Si", "Si", "O", "O", "O", "O", "O", "O", "O", "O", "Li", "Li", "Li", "Li", "Li", "Li", "Li", "Li", "O", "O", "O", "O", "Si", "Si", "Si", "Si", "O", "O", "O", "O", "O", "O", "O", "O", "Li", "Li", "Li", "Li", "Zr", "Zr", "Zr", "Zr", "Zr", "Zr", "Zr", "Zr", "Zr", "Zr", "Zr", "Zr", "Zr", "Zr", "Zr", "Zr", "Zr", "Zr", "Zr", "Zr", "Zr", "Zr", "Zr", "Zr"], "positions_angstrom": [[-4.538, -2.345, 5.5], [-4.538, -6.996, 5.5], [-0.801, -4.671, 5.5], [-0.801, -0.02, 5.5], [-4.352, -4.212, 5.651], [-4.352, -8.863, 5.651], [-0.987, -1.887, 5.651], [-0.987, -6.538, 5.651], [-1.743, -2.292, 6.988], [-1.743, -6.943, 6.988], [-3.597, -4.618, 6.988], [-3.597, -9.268, 6.988], [-2.046, -3.95, 6.983], [-2.046, -8.6, 6.983], [-3.294, -1.625, 6.983], [-3.294, -6.275, 6.983], [-1.012, -1.914, 8.359], [-1.012, -6.565, 8.359], [-4.328, -4.24, 8.359], [-4.328, -8.89, 8.359], [-0.838, -4.645, 8.622], [-0.838, -9.295, 8.622], [-4.501, -2.32, 8.622], [-4.501, -6.97, 8.622], [-1.837, -2.306, 10.022], [-1.827, -7.011, 9.983], [-3.468, -4.612, 10.003], [-3.52, -9.356, 9.994], [-1.627, -4.193, 10.364], [-1.701, -8.925, 10.353], [-3.702, -1.957, 10.362], [-3.624, -6.528, 10.329], [-4.433, -2.29, 11.732], [-4.408, -6.99, 11.623], [-0.9, -4.655, 11.692], [-0.912, -9.295, 11.68], [-4.714, -3.947, 11.815], [-4.705, -8.637, 11.579], [-0.649, -1.647, 11.744], [-0.593, -6.302, 11.615], [-3.676, -1.768, 13.058], [-3.691, -6.719, 13.04], [-1.689, -4.43, 13.079], [-1.585, -8.803, 13.056], [-3.592, -4.702, 13.344], [-3.464, 0.224, 13.138], [-1.83, -2.419, 13.412], [-1.797, -6.919, 13.13], [-9.446, -10.807, 15.281], [-6.516, -8.802, 15.382], [-9.322, -13.511, 16.375], [-6.798, -11.537, 16.428], [-9.344, -16.237, 15.356], [-6.62, -14.296, 15.303], [-6.174, -9.907, 18.703], [-8.82, -8.817, 17.779], [-6.307, -13.38, 18.62], [-9.002, -11.652, 18.616], [-6.171, -16.248, 17.918], [-8.847, -15.127, 18.695], [-9.81, -10.176, 21.245], [-7.14, -8.626, 21.245], [-9.81, -13.276, 21.245], [-7.14, -11.726, 21.245], [-9.81, -16.377, 21.245], [-7.14, -14.827, 21.245], [-6.25, -10.176, 23.814], [-8.92, -8.626, 23.814], [-6.25, -13.277, 23.814], [-8.92, -11.726, 23.814], [-6.25, -16.377, 23.814], [-8.92, -14.827, 23.814]]}, "structure_relaxed_by_DFT": {"cell_angstrom": [[-5.339, 0.0, 0.0], [0.0, -9.301, 0.0], [0.0, 0.0, 29.314]], "elements": ["Li", "Li", "Li", "Li", "O", "O", "O", "O", "Si", "Si", "Si", "Si", "O", "O", "O", "O", "O", "O", "O", "O", "Li", "Li", "Li", "Li", "Li", "Li", "Li", "Li", "O", "O", "O", "O", "Si", "Si", "Si", "Si", "O", "O", "O", "O", "O", "O", "O", "O", "Li", "Li", "Li", "Li", "Zr", "Zr", "Zr", "Zr", "Zr", "Zr", "Zr", "Zr", "Zr", "Zr", "Zr", "Zr", "Zr", "Zr", "Zr", "Zr", "Zr", "Zr", "Zr", "Zr", "Zr", "Zr", "Zr", "Zr"], "positions_angstrom": [[-4.538, -2.345, 5.5], [-4.538, -6.996, 5.5], [-0.801, -4.671, 5.5], [-0.801, -0.02, 5.5], [-4.352, -4.212, 5.651], [-4.352, -8.863, 5.651], [-0.987, -1.887, 5.651], [-0.987, -6.538, 5.651], [-1.743, -2.292, 6.988], [-1.743, -6.943, 6.988], [-3.597, -4.618, 6.988], [-3.597, -9.268, 6.988], [-2.046, -3.95, 6.983], [-2.046, -8.6, 6.983], [-3.294, -1.625, 6.983], [-3.294, -6.275, 6.983], [-1.012, -1.914, 8.359], [-1.012, -6.565, 8.359], [-4.328, -4.24, 8.359], [-4.328, -8.89, 8.359], [-0.838, -4.645, 8.622], [-0.838, -9.295, 8.622], [-4.501, -2.32, 8.622], [-4.501, -6.97, 8.622], [-1.839, -2.291, 10.053], [-1.841, -7.018, 9.988], [-3.483, -4.574, 10.035], [-3.538, -9.389, 10.0], [-1.628, -4.175, 10.337], [-1.728, -8.944, 10.311], [-3.73, -1.987, 10.358], [-3.629, -6.51, 10.296], [-4.465, -2.283, 11.747], [-4.436, -6.993, 11.574], [-0.928, -4.661, 11.678], [-0.927, -9.296, 11.644], [-4.754, -3.941, 11.828], [-4.726, -8.638, 11.484], [-0.677, -1.641, 11.711], [-0.612, -6.303, 11.529], [-3.7, -1.714, 13.038], [-3.74, -6.744, 12.993], [-1.764, -4.523, 13.038], [-1.587, -8.753, 12.995], [-3.644, -4.777, 13.298], [-3.459, 0.246, 13.015], [-1.941, -2.518, 13.417], [-1.838, -6.851, 13.032], [-9.439, -10.534, 15.299], [-6.583, -8.71, 15.261], [-9.504, -13.355, 16.156], [-6.823, -11.594, 16.257], [-9.372, -16.292, 15.294], [-6.752, -14.48, 15.362], [-5.923, -9.918, 18.374], [-8.592, -8.67, 18.108], [-6.129, -13.349, 18.505], [-8.851, -11.628, 18.493], [-5.952, -16.295, 18.118], [-8.604, -14.979, 18.361], [-9.52, -10.1, 21.091], [-6.85, -8.55, 21.091], [-9.52, -13.2, 21.091], [-6.85, -11.65, 21.091], [-9.52, -16.301, 21.091], [-6.85, -14.751, 21.091], [-5.96, -10.1, 23.66], [-8.63, -8.55, 23.66], [-5.96, -13.201, 23.66], [-8.63, -11.65, 23.66], [-5.96, -16.301, 23.66], [-8.63, -14.751, 23.66]]}, "notes_on_the_results": {"warnings": ["The ceramic's top, from which the height is taken, is at its highest Li, and 0.25 Å above the bare face's. Of the atoms in its outer 1 Å, 2 of 4 Li have risen by 0.13 to 0.25 Å and 2 of 4 Li have sunk by 0.14 to 0.15 Å. The rest have kept their heights within 0.1 Å.", "By PET-MAD's energies of known phases, these two would react, by 0.43 eV an atom. This is their contact before any new phase has grown."]}, "run_times": ["search of a film's placings with PET-MAD (72 atoms): 64 s on 16 vCPUs (AMD EPYC).", "r²SCAN+rVV10 relaxation of a slab, 5 runs (24 to 72 atoms): 34 to 453 s each on 16 vCPUs (AMD EPYC, Intel Xeon).", "r²SCAN+rVV10 levels of a slab (72 atoms): 54 s on 16 vCPUs (Intel Xeon)."]}